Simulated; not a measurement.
{"formula": "CsHF2", "space_group": "I4/mcm", "property": "Bader charges", "method": {"name": "r²SCAN, with Bader's analysis of the density", "program": "our DFT code", "known_error": "In our tests on over 100 crystals, our DFT code's and VASP's mean charges of an element differed by 0.01 e in the median, and by about 0.3 e at most, in perchlorates, where our DFT code's match a calculation with all the electrons."}, "notes": ["A Bader charge is not an oxidation state: in a salt it's usually smaller, and in an alloy it also counts how the atoms share the space.", "Our own script averages the atoms' charges, and gives any maximum of the density on a bond between two like atoms of a non-metal or metalloid to those atoms.", "The remaining notes are on the crystal's structure and ground state.", "The gap of a halide in r²SCAN is typically 25 to 35% too narrow, by our tests."], "values": {"mean_charges_e": {"Cs": 0.93, "H": 0.73, "F": -0.83}, "mean_basin_volumes_Å3": {"Cs": 35.3, "H": 1.0, "F": 18.0}}, "structure": {"cell": {"a": 6.116, "c": 7.815}, "sites": [["Cs", "4a", 0, 0, 0.25], ["H", "4d", 0, 0.5, 0], ["F", "8h", 0.1316, 0.6316, 0]], "relaxed_in": "r²SCAN", "starting_structure": "a calculated one from the Materials Project"}, "ground_state": {"method": "r²SCAN", "program": "our DFT code", "energy_above_hull_meV_per_atom": 0, "magnetic_order": "none"}, "run_times": {"this_property": ["Our DFT code, r²SCAN single point with Bader charges (8 atoms, 7×7×7 k-mesh): 6 s on 4 vCPUs (AMD EPYC)."]}}